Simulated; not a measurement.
{"formula": "YSc8", "space_group": "I4/mmm", "property": "magnetic ground state among collinear orders", "method": {"name": "r²SCAN", "program": "dft", "known_error": "On metals with no moment on V to Ni or in an f shell in our tests, it told rightly whether a magnet has a net moment or is an antiferromagnet in 4 of 7, gave moments to 7 of 18 that have no magnetic order, and made weak magnets' moments several times too large. Its competing phases and elements may have used any of our builds. Put on one zero, their energies agreed within 0.13 meV per atom in nine of ten, but about one magnetic run in fifty ended in another state."}, "notes": ["The moments are spins alone, and a site's is that within a sphere whose radius is about 0.4 of its atom's shortest bond.", "A label such as Sc1 counts that element's sites, in the structure's order.", "The polarisation is averaged over about 0.1 eV.", "r²SCAN can give a metal moments that are too large, or that the real one lacks, and can choose the wrong order."], "caution": "Some of these results are doubtful; see the notes after them.", "values": {"magnetic_order": "ferromagnetic", "kind_of_order_is_decided_in_this_method": true, "net_moment_μB_per_formula_unit": 8.32, "magnetisation_T": 0.41, "site_moments_μB": {"Y": 0.45, "Sc1": 0.62, "Sc2": 0.63}, "spin_polarisation_at_fermi_level_percent": 40, "list_of_orders": [{"order": "parallel spins", "energy_meV_per_magnetic_atom": 0}, {"order": "spins opposed in all of the Sc2–Sc2 pairs at 4.78 Å (no moment on Y and 0.6 μB on only half of the Sc)", "energy_meV_per_magnetic_atom": 8.4}, {"order": "spins opposed in 3/4 of the Sc1–Sc1 pairs at 3.24 Å and half of the Sc2–Sc2 pairs at 4.78 Å (0.1 μB on Y and 0.2 μB on only 7/8 of the Sc)", "energy_meV_per_magnetic_atom": 10.8}, {"order": "spins opposed in all of the Sc1–Sc1 pairs at 3.24 Å and none of the Sc2–Sc2 pairs at 4.78 Å (0.2 μB on Sc)", "energy_meV_per_magnetic_atom": 22}]}, "structure": {"cell": {"a": 10.039, "c": 4.726}, "sites": [["Y", "2a", 0, 0, 0], ["Sc", "8h", 0.3283, 0.3283, 0], ["Sc", "8i", 0.3367, 0, 0]], "relaxed_in": "r²SCAN", "starting_structure": "a calculated one from the Alexandria database"}, "ground_state": {"method": "r²SCAN", "program": "dft", "energy_above_hull_meV_per_atom": 85}, "notes_on_the_results": {"notes": ["By their coarse meshes of k-points, the list's energies can be several meV off.", "This is the lowest state found from 11 collinear starts. The list's distances and energies, per Y or Sc atom, are from rougher runs with fewer k-points, on the structure relaxed from parallel spins. With the two compared states relaxed and with the full k-points, the best other state lies 7.2 meV per Y or Sc atom higher. The list leaves out the state without moments, which lies at +26."]}}